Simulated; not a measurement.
{"material": "amorphous SiO₂/largely crystalline HfO₂ with an oxide layer of Be", "family": "dipole layers between amorphous silica and largely crystalline hafnia", "design": {"dopant": "Be", "codopant": null, "share": 50}, "added_cations_1e14_per_cm2": {"Be": 7.26}, "method": "Learned potentials made this structure. NEP89 quenched the two films, and PET-MAD relaxed them, and then, with every mass set to 25 u, melted the middle of the stack at 5000 K, held it at 3200 K for 4.5 ps, cooled it to 1400 K in 9 ps and then to 100 K, and relaxed it. r²SCAN at 500 eV (PAW, Γ point, dipole correction) then relaxed it for up to 12 steps, towards 0.12 eV/Å. Atoms tagged 0 stayed where the potentials put them, and those tagged 2 moved as one body. The undoped stacks' and crystalline oxides' values were calculated beforehand in the DFT code, with the same PAW files. A threshold shift is the vacuum step of a blank, which is the same stack with a layer of HfO₂, less this stack's.", "check_against_measurements": "This method missed its check: for six elements, differences between mean shifts were 0.32 V off, where 0.25 was allowed and predicting no change gives 0.44. That supports a large change's direction, and not its size. The other quantities are unchecked. No measured shift was compared for Be.", "limits": "There is no silicon channel, gate metal or fixed charge, and the layer was put at the interface by hand. The potentials have no explicit long-range electrostatics. PET-MAD's energies favour large dipoles more than r²SCAN's do, so it probably exaggerates differences between layers. The slab's free faces can set its gap. The melt's height is fixed by an assumed volume for each oxide, which the added thickness mostly repeats.", "note": "This is one small glass. Its step scatters from glass to glass by 0.6 to 1.2 V, depending on the layer, so only the mean of many is a prediction. A state's shares are as the DFT code divides it among the atoms, and another division would give other shares.", "zero_of_the_shifts": "The blank only adds HfO₂ to HfO₂, which should shift nothing, yet its vacuum step lies 0.26 ± 0.05 V from that of the stack with no layer, for an unknown cause. So the zero of these shifts is unsure by about that much, and those from the blank were mostly more negative than the measured ones.", "threshold_shift_of_all_cells_V": {"mean": 0.151, "standard_error": 0.078, "cells": 127, "mean_from_the_stack_with_no_layer": 0.411}, "r2SCAN": {"vacuum_step_hafnia_less_silica_eV": -0.023, "slab_gap_eV": 3.617, "highest_filled_state_shares": {"O": 0.96, "Si": 0.0, "Hf": 0.04, "Be": 0.0}, "lowest_empty_state_shares": {"O": 0.47, "Si": 0.04, "Hf": 0.48, "Be": 0.02}, "threshold_shift_V": -1.57, "largest_force_left_eV_per_angstrom": 0.111, "dopants": {"Be": {"effective_coordination_number": 3.2, "oxygen_bond_angstrom": 1.576, "share_of_its_oxygens_on_Si": 0.33, "share_of_its_oxygens_on_Hf": 0.9}}, "Si_O_Si_bridges": 43, "oxygens_on_one_Si": 10, "O_O_bonds": 0}, "structure_from_the_learned_potentials": {"cell_angstrom": [10.5, 10.5, 28.0], "elements": "O O O Si O O Si O O Si Si Si O O Si Si O Si O Si O Si Si Si O O Si O Si O O O Si Si O O Si O O Si O O Si O O O O O O O O O O Si O Si Si O O Si O O O O O O O O Si O O O O O O O Hf Hf Hf Hf Hf Hf O Hf O Hf O O O O Hf O Hf O O O Hf O O Hf O O O O O O Hf Hf O O O O Hf Hf O O O O O O O O O O Hf O O O O O Hf Hf Hf Hf O Hf O Hf O O O O O Hf Be O Be Be O O Be Be O Be O Be Be O O O", "tags": "1001000010000011101111011111001000101000010000101111001100011000011101012112222121111112122211222211221111112121212121112122212122112222121212211111111111111111", "positions_angstrom": [[9.834, 0.27, 13.811], [1.394, 6.51, 7.733], [8.62, 4.161, 5.476], [1.542, 6.553, 11.201], [8.257, 10.079, 9.016], [5.277, 7.773, 5.948], [3.845, 8.242, 6.516], [9.301, 0.424, 6.914], [4.954, 7.971, 10.668], [4.896, 7.31, 9.226], [1.675, 0.043, 9.102], [8.517, 4.153, 8.604], [9.757, 8.275, 7.647], [2.667, 0.768, 8.065], [7.669, 9.684, 10.452], [5.21, 0.169, 11.961], [3.827, 0.894, 11.723], [6.628, 7.547, 6.802], [4.418, 5.772, 9.576], [8.646, 9.931, 13.117], [3.973, 3.044, 10.202], [5.585, 5.772, 13.04], [4.367, 3.67, 6.519], [4.088, 7.903, 12.028], [8.496, 10.472, 11.602], [0.81, 6.27, 12.622], [8.835, 4.424, 11.474], [2.57, 7.805, 11.48], [2.022, 5.938, 6.351], [6.277, 7.185, 8.369], [7.944, 8.086, 10.702], [3.202, 4.806, 6.384], [3.911, 0.792, 7.054], [8.727, 9.536, 7.565], [6.381, 2.309, 10.073], [3.847, 7.892, 8.12], [8.087, 7.286, 12.118], [3.892, 2.138, 6.096], [4.679, 3.568, 8.108], [0.535, 7.675, 8.454], [0.061, 2.708, 6.645], [6.333, 5.071, 14.302], [7.195, 4.681, 6.146], [7.486, 8.92, 6.734], [1.434, 8.998, 8.698], [0.747, 5.16, 5.634], [6.577, 6.975, 12.56], [3.81, 9.864, 6.273], [0.501, 6.991, 10.007], [6.113, 10.116, 10.722], [4.272, 6.772, 13.201], [7.419, 10.173, 14.134], [7.202, 4.192, 7.684], [10.064, 4.243, 6.296], [8.76, 5.841, 12.276], [3.974, 4.606, 10.63], [5.148, 2.332, 9.037], [7.341, 6.294, 6.085], [0.371, 0.977, 8.9], [2.256, 0.818, 12.135], [1.76, 0.123, 10.737], [2.702, 7.331, 5.761], [9.688, 4.899, 7.747], [8.979, 2.593, 8.721], [5.714, 4.137, 5.668], [2.443, 5.136, 11.091], [1.741, 2.267, 12.601], [8.22, 4.789, 10.029], [9.943, 1.676, 7.769], [5.056, 4.718, 11.909], [5.21, 1.019, 8.05], [4.833, 0.475, 14.884], [9.96, 0.82, 22.524], [9.741, 4.473, 18.722], [10.33, 3.935, 11.481], [1.211, 3.214, 20.508], [2.964, 4.631, 20.989], [1.211, 1.968, 22.096], [8.217, 7.213, 22.099], [3.509, 9.387, 14.87], [6.463, 4.632, 20.989], [8.232, 3.144, 18.375], [2.7, 10.486, 16.223], [8.22, 8.602, 18.36], [9.007, 1.769, 17.278], [1.036, 4.042, 13.137], [6.608, 4.623, 18.722], [8.222, 8.462, 20.516], [7.882, 9.62, 16.726], [1.213, 5.741, 20.709], [9.964, 9.877, 21.002], [1.214, 8.463, 20.516], [7.949, 3.723, 14.448], [6.36, 2.145, 18.283], [9.967, 8.509, 22.478], [2.962, 8.511, 22.472], [8.212, 1.966, 22.094], [2.961, 3.264, 22.464], [1.423, 4.135, 16.934], [4.65, 8.847, 18.2], [9.962, 3.262, 22.469], [4.712, 0.493, 20.705], [9.947, 9.622, 18.744], [1.307, 1.658, 17.981], [6.247, 7.475, 18.066], [2.1, 7.808, 14.558], [4.708, 3.524, 18.24], [6.619, 5.815, 17.128], [4.714, 5.745, 20.701], [6.545, 9.84, 18.94], [6.46, 3.262, 22.46], [3.09, 4.492, 18.909], [2.96, 9.879, 20.998], [8.782, 0.504, 15.788], [2.967, 6.068, 22.517], [2.449, 4.858, 14.381], [8.214, 0.489, 20.71], [1.455, 6.41, 17.614], [2.877, 9.563, 18.818], [3.644, 2.402, 16.994], [2.962, 0.823, 22.52], [7.342, 1.978, 15.005], [1.21, 0.491, 20.711], [4.71, 3.219, 20.506], [6.462, 9.88, 20.997], [0.216, 10.252, 15.956], [6.464, 6.069, 22.516], [8.155, 4.442, 16.452], [8.218, 3.214, 20.508], [8.215, 5.742, 20.705], [10.157, 5.52, 16.971], [2.531, 6.213, 15.794], [4.711, 1.969, 22.09], [4.715, 7.215, 22.095], [9.963, 6.067, 22.521], [9.964, 4.628, 20.994], [3.975, 7.971, 16.374], [1.214, 7.214, 22.1], [8.693, 6.849, 17.435], [6.465, 8.511, 22.469], [4.809, 5.075, 16.854], [4.713, 8.467, 20.513], [6.46, 0.822, 22.518], [1.216, 10.319, 17.816], [6.137, 0.64, 18.151], [9.903, 3.686, 14.256], [2.053, 2.725, 17.236], [6.297, 0.881, 14.276], [0.337, 6.255, 15.24], [1.992, 10.355, 13.5], [6.714, 2.4, 11.577], [0.701, 10.429, 14.465], [8.929, 8.309, 13.08], [1.906, 4.997, 18.149], [6.131, 1.321, 12.657], [4.062, 0.947, 16.361], [0.871, 6.988, 13.992], [4.967, 0.104, 17.359], [4.6, 9.286, 12.794], [7.767, 3.414, 12.276]]}, "structure_after_r2SCAN": {"cell_angstrom": [10.5, 10.5, 28.0], "elements": "O O O Si O O Si O O Si Si Si O O Si Si O Si O Si O Si Si Si O O Si O Si O O O Si Si O O Si O O Si O O Si O O O O O O O O O O Si O Si Si O O Si O O O O O O O O Si O O O O O O O Hf Hf Hf Hf Hf Hf O Hf O Hf O O O O Hf O Hf O O O Hf O O Hf O O O O O O Hf Hf O O O O Hf Hf O O O O O O O O O O Hf O O O O O Hf Hf Hf Hf O Hf O Hf O O O O O Hf Be O Be Be O O Be Be O Be O Be Be O O O", "tags": "1001000010000011101111011111001000101000010000101111001100011000011101012112222121111112122211222211221111112121212121112122212122112222121212211111111111111111", "positions_angstrom": [[9.949, 0.35, 13.673], [1.394, 6.51, 7.733], [8.62, 4.161, 5.476], [1.602, 6.576, 11.154], [8.257, 10.079, 9.016], [5.277, 7.773, 5.948], [3.845, 8.242, 6.516], [9.301, 0.424, 6.914], [5.025, 7.957, 10.661], [4.896, 7.31, 9.226], [1.675, 0.043, 9.102], [8.517, 4.153, 8.604], [9.757, 8.275, 7.647], [2.667, 0.768, 8.065], [7.704, 9.672, 10.447], [5.266, 0.205, 11.929], [3.885, 0.897, 11.612], [6.628, 7.547, 6.802], [4.42, 5.778, 9.54], [8.749, 9.989, 13.04], [4.026, 3.07, 10.22], [5.671, 5.857, 13.012], [4.367, 3.67, 6.519], [4.128, 7.941, 11.999], [8.575, 10.499, 11.522], [0.868, 6.324, 12.56], [8.896, 4.469, 11.425], [2.631, 7.832, 11.404], [2.022, 5.938, 6.351], [6.277, 7.185, 8.369], [8.012, 8.079, 10.68], [3.202, 4.806, 6.384], [3.911, 0.792, 7.054], [8.727, 9.536, 7.565], [6.424, 2.326, 10.012], [3.847, 7.892, 8.12], [8.171, 7.33, 12.12], [3.892, 2.138, 6.096], [4.679, 3.568, 8.108], [0.535, 7.675, 8.454], [0.061, 2.708, 6.645], [6.418, 5.185, 14.293], [7.195, 4.681, 6.146], [7.486, 8.92, 6.734], [1.434, 8.998, 8.698], [0.747, 5.16, 5.634], [6.66, 7.09, 12.605], [3.81, 9.864, 6.273], [0.522, 6.991, 9.989], [6.159, 10.108, 10.707], [4.342, 6.818, 13.165], [7.511, 10.256, 14.02], [7.202, 4.192, 7.684], [10.064, 4.243, 6.296], [8.783, 5.853, 12.285], [4.039, 4.633, 10.634], [5.148, 2.332, 9.037], [7.341, 6.294, 6.085], [0.371, 0.977, 8.9], [2.325, 0.859, 12.075], [1.784, 0.127, 10.717], [2.702, 7.331, 5.761], [9.688, 4.899, 7.747], [8.979, 2.593, 8.721], [5.714, 4.137, 5.668], [2.506, 5.156, 11.083], [1.829, 2.321, 12.505], [8.238, 4.847, 10.002], [9.943, 1.676, 7.769], [5.169, 4.805, 11.864], [5.21, 1.019, 8.05], [4.922, 0.565, 14.718], [10.083, 0.97, 22.301], [9.895, 4.611, 18.523], [10.402, 4.023, 11.381], [1.334, 3.364, 20.285], [3.086, 4.781, 20.767], [1.333, 2.118, 21.873], [8.339, 7.363, 21.876], [3.607, 9.431, 14.801], [6.586, 4.782, 20.766], [8.328, 3.333, 18.157], [2.807, 10.603, 16.084], [8.334, 8.745, 18.165], [9.131, 1.952, 17.096], [1.121, 4.098, 13.048], [6.664, 4.794, 18.44], [8.345, 8.612, 20.294], [7.981, 9.796, 16.562], [1.335, 5.891, 20.486], [10.086, 10.027, 20.779], [1.337, 8.613, 20.293], [8.061, 3.804, 14.352], [6.476, 2.295, 18.087], [10.089, 8.659, 22.256], [3.085, 8.661, 22.249], [8.335, 2.116, 21.871], [3.083, 3.414, 22.242], [1.663, 4.314, 16.695], [4.794, 8.992, 18.043], [10.084, 3.412, 22.247], [4.834, 0.643, 20.483], [10.054, 9.774, 18.544], [1.439, 1.853, 17.746], [6.383, 7.602, 17.88], [2.262, 7.811, 14.501], [4.823, 3.668, 18.039], [6.664, 6.0, 16.835], [4.837, 5.895, 20.478], [6.674, 9.989, 18.733], [6.582, 3.412, 22.237], [3.202, 4.622, 18.702], [3.083, 10.029, 20.776], [8.919, 0.65, 15.651], [3.09, 6.218, 22.295], [2.597, 4.877, 14.212], [8.337, 0.639, 20.487], [1.557, 6.532, 17.476], [3.018, 9.736, 18.63], [3.8, 2.543, 16.761], [3.084, 0.973, 22.298], [7.416, 2.076, 14.878], [1.332, 0.641, 20.488], [4.832, 3.369, 20.283], [6.584, 10.03, 20.775], [0.328, 10.362, 15.835], [6.586, 6.219, 22.294], [8.248, 4.589, 16.294], [8.34, 3.364, 20.285], [8.337, 5.892, 20.483], [10.26, 5.731, 16.824], [2.756, 6.121, 15.719], [4.833, 2.119, 21.867], [4.838, 7.365, 21.873], [10.085, 6.217, 22.299], [10.086, 4.778, 20.771], [4.172, 8.087, 16.255], [1.336, 7.364, 21.878], [8.777, 7.028, 17.166], [6.588, 8.661, 22.247], [4.783, 5.293, 16.616], [4.836, 8.617, 20.291], [6.582, 0.972, 22.296], [1.35, 10.502, 17.677], [6.253, 0.789, 17.946], [9.999, 3.661, 14.148], [2.23, 2.88, 16.995], [6.388, 0.962, 14.177], [0.423, 6.246, 15.065], [2.075, 10.403, 13.419], [6.793, 2.423, 11.502], [0.803, 10.515, 14.358], [9.033, 8.366, 13.036], [1.962, 5.106, 18.016], [6.192, 1.383, 12.564], [4.183, 1.063, 16.164], [1.051, 7.021, 13.929], [5.085, 0.248, 17.176], [4.65, 9.321, 12.744], [7.841, 3.439, 12.197]]}, "run_times": ["melt and quench of 2 cells with the learned potential PET-MAD, 64 runs (160 atoms): 2,552 to 5,423 s each on 4 vCPUs (AMD EPYC, Intel Xeon).", "r²SCAN relaxation, 127 runs (160 atoms): 100 to 763 s each on 16 vCPUs (AMD EPYC, Intel Xeon).", "HSE06 single point, 4 runs (160 atoms): 381 to 795 s each on 16 vCPUs (AMD EPYC, Intel Xeon)."]}